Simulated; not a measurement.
{"formula": "Cu2InGaS4", "space_group": "I-4", "property": "Seebeck coefficient against doping and temperature", "of": {"carriers": "holes"}, "method": {"name": "Boltzmann equation at a constant relaxation time, on r²SCAN's bands with spin–orbit coupling", "program": "The DFT code and BoltzTraP2 26.3.1", "known_error": "In our tests on 18 doped crystals with gaps under 1 eV in r²SCAN, it missed 76 measured coefficients by 24 μV/K in the median, and nine in ten by under 100."}, "notes": ["BoltzTraP2 interpolated the bands from 281 k-points that symmetry leaves distinct, and misses further points near the edges by about 1 meV.", "Each mass is that of one parabolic band with as many holes and the same conductivity or Seebeck coefficient. Those are of the holes alone, and count the undoped crystal's own among them.", "The values without an axis are for grains of all orientations side by side.", "While one sign of carrier conducts, the coefficient depends on how the relaxation time changes with energy, and not on its length. The second set of values has scattering in proportion to the density of states, which in doped crystals missed measurements by more, nearly always falling short, and sometimes had the wrong sign.", "Doping only moves the Fermi level in the static crystal's bands, which is crude at 10²¹ per cm³. Phonon drag and polarons are left out, and whether the crystal can be so doped or so heated isn't calculated.", "The remaining notes are on the crystal's structure and ground state.", "r²SCAN puts Cu's and Ag's filled d levels too high, so such a compound's gap is typically 0.6 to 1.1 eV too narrow, and can close."], "caution": "Some of these results are doubtful; see the notes after them.", "structure": {"cell": {"a": 5.416, "c": 10.839}, "sites": [["Cu", "2a", 0, 0, 0], ["Cu", "2c", 0, 0.5, 0.25], ["In", "2b", 0, 0, 0.5], ["Ga", "2d", 0, 0.5, 0.75], ["S", "8g", 0.2342, 0.2363, 0.8685]], "relaxed_in": "r²SCAN", "starting_structure": "a calculated one from the Open Quantum Materials Database"}, "values": {"net_doping_per_cm3": [1e+18, 1e+19, 1e+20, 1e+21], "seebeck_coefficient_microvolt_per_K": {"300 K": [601, 406, 228, 87], "600 K": [715, 521, 326, 149], "900 K": [92, 556, 378, 189]}, "seebeck_coefficient_with_scattering_by_density_of_states_microvolt_per_K": {"300 K": [466, 275, 130, 47], "600 K": [446, 418, 234, 87], "900 K": [-469, -89, 285, 123]}, "seebeck_coefficient_by_axis_microvolt_per_K": {"a": {"300 K": [608, 412, 231, 88], "600 K": [717, 522, 327, 148], "900 K": [73, 555, 377, 188]}, "c": {"300 K": [590, 396, 223, 86], "600 K": [713, 518, 324, 150], "900 K": [128, 559, 379, 192]}}, "conductivity_over_relaxation_time_1e18_per_ohm_m_s": {"300 K": [0.024, 0.24, 2.3, 23], "600 K": [0.022, 0.22, 2.2, 21], "900 K": [0.047, 0.2, 1.9, 18]}, "conductivity_over_relaxation_time_by_axis_1e18_per_ohm_m_s": {"a": {"300 K": [0.022, 0.22, 2.2, 22], "600 K": [0.021, 0.21, 2.1, 20], "900 K": [0.046, 0.19, 1.9, 17]}, "c": {"300 K": [0.027, 0.27, 2.6, 24], "600 K": [0.024, 0.24, 2.4, 22], "900 K": [0.048, 0.21, 2.1, 20]}}, "undoped_seebeck_coefficient_microvolt_per_K": {"600 K": -479, "900 K": -311}, "undoped_seebeck_coefficient_with_scattering_by_density_of_states_microvolt_per_K": {"600 K": -627, "900 K": -400}, "undoped_seebeck_coefficient_by_axis_microvolt_per_K": {"a": {"600 K": -489, "900 K": -319}, "c": {"600 K": -458, "900 K": -294}}, "undoped_conductivity_over_relaxation_time_1e18_per_ohm_m_s": {"600 K": 0.003, "900 K": 0.071}, "undoped_conductivity_over_relaxation_time_by_axis_1e18_per_ohm_m_s": {"a": {"600 K": 0.003, "900 K": 0.072}, "c": {"600 K": 0.0029, "900 K": 0.07}}, "undoped_carriers_of_each_sign_per_cm3": {"600 K": 1.6e+16, "900 K": 4.4e+17}, "fermi_level_below_the_valence_band_top_eV": {"300 K": [-0.1, -0.04, 0.03, 0.15], "600 K": [-0.28, -0.16, -0.03, 0.12], "900 K": [-0.47, -0.3, -0.12, 0.08]}, "conductivity_mass_in_electron_masses": {"300 K": [1.2, 1.2, 1.2, 1.2], "600 K": [1.3, 1.3, 1.3, 1.4], "900 K": [1.4, 1.4, 1.4, 1.6]}, "seebeck_mass_in_electron_masses": {"300 K": [2.3, 2.3, 2.6, 3.1], "600 K": [2.9, 2.9, 2.9, 3.0], "900 K": [2.9, 2.9, 2.9, 2.9]}, "highest_power_factor_over_relaxation_time_1e10_W_per_m_K2_s": {"300 K": 18, "600 K": 46, "900 K": 65}, "doping_at_that_power_factor_per_cm3": {"300 K": 6e+20, "600 K": 1e+21, "900 K": 1e+21}, "seebeck_coefficient_at_that_power_factor_microvolt_per_K": {"300 K": 116, "600 K": 149, "900 K": 189}, "gap_of_these_bands_eV": 0.78}, "ground_state": {"method": "r²SCAN", "program": "dft", "energy_above_hull_meV_per_atom": 4, "magnetic_order": "none"}, "notes_on_the_results": {"notes": ["The undoped crystal's own electrons and holes change the coefficient by 10 μV/K or more up to 10¹⁹ per cm³ at 900 K, and the second set's often at heavier doping and lower temperature too. Those values hang on the gap, and on giving electrons and holes the same relaxation time. r²SCAN usually makes a gap too narrow. HSE06 gives these bands a gap of 1.67 eV.", "The bands have a gap of 0.78 eV, against a gap of 0.79 eV without spin–orbit coupling.", "Within 0.3 eV of their top, the valence bands have maxima at Γ (one valley), at Γ (one valley, 0.06 eV lower) and at Γ (one valley, 0.08 eV lower).", "The undoped values hang on the gap, and the coefficient above all on the assumption that electrons and holes have the same relaxation time. At 600 K they hold only for a perfect crystal, since a real one's defects can outnumber so few carriers. At 300 K the gap is too wide for the sums to give them.", "The highest power factor is sought among the dopings of 10¹⁷ to 10²¹ per cm³ that give the coefficient the carriers' own sign, and leave the Fermi level within 0.5 eV of the gap. At 600 and 900 K it is still rising at one of those limits."]}, "run_times": {"this_property": ["r²SCAN+SOC single point with band energies, 4 runs (8 atoms, 128 k-points): from 11 s (bands at 18 k-points) to 38 s (bands at 113 k-points) on 16 vCPUs (AMD EPYC), summing to 90 s.", "BoltzTraP2, band interpolation and Boltzmann transport (8 atoms, 12 bands, 281 irreducible k-points): 19 s on 4 vCPUs (AMD EPYC).", "BoltzTraP2, band interpolation and search for valleys (8 atoms, 12 bands, 281 irreducible k-points): 19 s on 4 vCPUs (AMD EPYC).", "Together these used 27 vCPU-minutes."]}}